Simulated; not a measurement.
{"formula": "Na2LaBiO4", "space_group": "P2/m", "property": "orbital make-up of the electronic states", "method": {"name": "r²SCAN, with Löwdin's projections of the states", "program": "our DFT code", "known_error": "In our tests on 61 crystals, our DFT code and VASP agreed within 0.05 eV on a centre and 1 point on a share nine times in ten, but another choice of orbitals often changes a share by 10 to 60% of itself, and typically moves a centre by 0.1 eV, or by 0.3 for an early metal's d and 0.7 for a metal's p."}, "notes": ["Our DFT code projects the states on free atoms' orbitals, made orthogonal by Löwdin's method, and our own script averages over energy, so counts and shares are approximate.", "A shell's centre is the mean energy of the middle 80% of its filled states, over all its element's atoms, and its marks are the means around their 10% and 90% points. Its count includes its share of the bonds, so a formally empty shell has one too.", "What a shell has below the lowest energy that is counted, as in the 2s bands of N, O and F, is left out, so its count can be short.", "Energies are from the valence-band top, and states are counted down to −12 eV, or −17 for Bi 6s. A shell may have gaps between its marks, so its centre is a mean and needn't be a level. Weight in a distant band can pull a mark far out, and the centre too.", "The shares of the highest filled and the lowest empty state are means over any states that are degenerate with them. Those within 0.3 eV can differ, since a flatter band nearby can outweigh that state.", "The rest of the states lies in shells that aren't named, such as most elements' outer s, or in no orbital, as between the atoms. Most metals' empty p shells aren't projected on, so their neighbours' counts and shares take in part of that weight.", "The d shell of La is wide enough to take in part of the neighbours' states, so its weight in the filled states can be too high.", "The f shell of La is empty in the free atom, so its count is mixed in from other states, and its weight in the filled states depends much on the projection.", "These states are calculated without spin–orbit coupling, which would split Bi 6p.", "The remaining notes are on the crystal's structure and ground state.", "With spin–orbit coupling a gap in r²SCAN is usually too narrow, so it needn't be nearer the real one than the gap without."], "values": {"filled_shells": {"La 5d": {"electrons_per_atom": 1.2, "centre_eV": -2.86, "lower_mark_eV": -5.0, "upper_mark_eV": -1.2}, "La 4f": {"electrons_per_atom": 0.3, "centre_eV": -1.82, "lower_mark_eV": -3.4, "upper_mark_eV": -1.0}, "Bi 6s": {"electrons_per_atom": 1.8, "centre_eV": -8.63, "lower_mark_eV": -10.0, "upper_mark_eV": -0.5}, "Bi 6p": {"electrons_per_atom": 1.4, "centre_eV": -3.81, "lower_mark_eV": -4.4, "upper_mark_eV": -2.9}, "O 2p": {"electrons_per_atom": 5.0, "centre_eV": -2.26, "lower_mark_eV": -3.9, "upper_mark_eV": -1.1}}, "shares_within_0.3_eV_of_the_valence_band_top_percent": {"O 2p": 75, "Bi 6s": 18, "La 5d": 3, "La 4f": 1, "the rest": 2}, "shares_within_0.3_eV_of_the_conduction_band_bottom_percent": {"Bi 6p": 59, "O 2p": 10, "La 5d": 2, "La 4f": 1, "the rest": 28}, "shares_of_the_highest_filled_state_percent": {"O 2p": 78, "Bi 6s": 19, "La 4f": 2, "the rest": 2}, "shares_of_the_lowest_empty_state_percent": {"Bi 6p": 57, "O 2p": 5, "La 5d": 2, "the rest": 35}}, "structure": {"cell": {"a": 5.941, "b": 3.596, "c": 6.188, "beta": 110.05}, "sites": [["Na", "1a", 0, 0, 0], ["Na", "1f", 0, 0.5, 0.5], ["La", "1e", 0.5, 0.5, 0], ["Bi", "1g", 0.5, 0, 0.5], ["O", "2m", 0.2767, 0, 0.7576], ["O", "2n", 0.2704, 0.5, 0.2585]], "relaxed_in": "r²SCAN", "starting_structure": "a calculated one from the Alexandria database"}, "ground_state": {"method": "r²SCAN", "program": "our DFT code", "energy_above_hull_meV_per_atom": 87, "magnetic_order": "none"}, "notes_on_the_results": {"notes": ["The remaining notes are on the crystal's structure and ground state.", "Without spin–orbit coupling, a wide gap in r²SCAN of an oxide of Bi is typically within about 10% of the measured edge of absorption."]}, "run_times": {"this_property": ["Our DFT code, r²SCAN single point with density of states (8 atoms, 175 k-points, 1,600-point k-mesh for the density of states): 31 s on 16 vCPUs (Intel Xeon)."]}}